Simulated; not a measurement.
{"title": "ClF₃ breaking its Cl–F bond, on bare GaP(110)", "sort": "an etchant's dissociation", "process": "chemical etching, by neutral molecules or atoms in a vacuum, with no ions, light or solvent", "equation": "the surface + ClF₃(g) → Cl (on 1 P) + F (on 1 Ga and 1 P) + 2 F (each on 1 Ga), with the surface's Ga50–P56 parted", "notation": "A star marks an atom that is bound to the rest of the solid, a dot a dangling bond, and (g) one molecule or atom in the gas.", "surface": "bare GaP(110).", "molecules": ["ClF₃, chlorine trifluoride"], "series": [{"series": "A molecule breaks one of its bonds on a bare surface (the surface: bare GaP(110))", "what_changes": "the etchant", "here": "ClF₃"}, {"series": "A molecule breaks one of its bonds on a bare surface (the etchant: ClF₃)", "what_changes": "the surface and its site", "here": "bare GaP(110)"}], "method": {"slab": "The slab was cut from the bulk crystal, with 5 atomic layers and a bare, relaxed back. The lowest 2 are held. For this record DFT relaxed all but the 24 held atoms of the slab's 60 (Ga₃₀P₃₀), in a periodic cell of 11.53 by 10.87 Å at 90° (1.25 nm²) that is 25 Å high.", "dft": "Plane-wave PAW DFT, with a cutoff of 570 eV (around which the plane waves fade out), a 2×2 mesh of k-points shifted from Γ by 0.5 and 0.5 of a step, Gaussian smearing of 0.01 eV and a dipole correction. Each gas is one molecule in a box, at the same cutoff. Structures were converged on r²SCAN+rVV10's own forces, to 0.03 eV/Å unless a doubt says otherwise, by our optimiser, in which a learned potential only chooses the next point. Each energy is then a single point with a search for lower electronic states, magnetic ones included. The values in HSE06-D3(BJ), rev-vdW-DF2, RPBE and ωB97M-V are such single points on r²SCAN+rVV10's structures, and not those methods' own minima or saddles. RPBE has no dispersion term, so can put a state that dispersion binds, as it does a large adsorbed molecule, far too high.", "search": "Paths were searched with the potential PET-MAD (PET-MAD-S 1.6, learned from r²SCAN without spin), with D3(BJ) added. From 8 choices of reacting atoms it relaxed 80 poses with the bonds half made, tried to climb from 16 of them to saddles, and drove the bonds from 10 other starts, and found 10 paths, repeats included. The choices were of these sorts: with only F drawn to Ga; with F drawn to Ga and Cl to P; with F drawn to Ga and Cl to Ga. One of the lowest paths was then tried in DFT. A lower path, or another reaction altogether, may exist. Any barrier between the gas and the path's start wasn't searched for in DFT. Beside those counts, a second search from 34 new starts, with another learned potential, offered DFT no further path. The lowest product was sought from poses of the whole gas, and then by 646 relaxations in another learned potential, with the fragments set down at random sites or as in like cases' products. DFT relaxed 7 of the forms that those searches gave. The times that are listed leave out those searches' runs on the potentials.", "zero_point_terms": "They are harmonic, from the vibrations of 12 atoms at and around the reacting bonds, with all the others held.", "warnings": "The optimiser's points go through the program's interface for dynamics, which can warn of a trajectory's energy whenever the search jumps to an unrelated structure. A real change of electronic state at a given structure shows against its single point, and is then listed as a doubt."}, "known_errors": ["This sort of step hasn't been checked against measurements. Where 17 saddles from the same search were set against experiments, mostly for small molecules on silicon and metals, r²SCAN+rVV10's energy from the gas was off by 0.38 eV on average (70% of their mean size), and too low in 16.", "In a random 44 steps with a whole barrier, a harder search from another seed moved that by a mean 0.04 eV (3%), and lowered no highest saddle by over 0.05 eV, but in two it found only a barrier 0.3 or 0.5 eV (5 or 48%) higher. Of eight with a partial or stray path, it lowered one by 1.05 eV (75% of those barriers' mean). Of 11 with no barrier, it gave a saddle in one. ", "Energies are electronic ones, extrapolated to no smearing, with no zero-point, thermal or entropy terms and no spin–orbit coupling. They hold for this slab and coverage, and the slab's size wasn't varied for this case."], "doubts": ["Some of these results are doubtful; see the notes after them."], "reacting_bonds": {"mechanism_searched": "One Cl–F bond parts. The halves were drawn towards open atoms of the surface, but are free to end anywhere, or to part further.", "site_and_mechanism": "with F drawn to Ga and Cl to P", "bonds_to_break": ["F63–Cl61"], "pairs_that_the_search_drew_together": ["Ga49–F63", "P56–Cl61"]}, "outcome": "No barrier was found along this path. DFT followed it downhill to the reacted state. It starts 0.24 eV below the reactants apart, with the gas's nearest atom 3.6 Å from one of the surface's. The lowest product found with no other bond of the gas parted is ClF₂ (on 2 Ga) + F (on 1 P). At another site the product's fragments didn't hold, but parted further as DFT relaxed them, for a reaction energy of -8.38 eV in r²SCAN+rVV10.", "values": [{"quantity": "barrier from the path's start to its end", "definition": "No saddle was found, in r²SCAN+rVV10. The other methods didn't test that.", "eV": {"r²SCAN+rVV10": 0.0}}, {"quantity": "reaction energy", "definition": "The energy of the path's end less that of the reactants apart. It's negative where the step releases energy. The product is the minimum in which this path ends, and may not be the lowest.", "eV": {"r²SCAN+rVV10": -8.12, "HSE06-D3(BJ)": -8.1, "rev-vdW-DF2": -7.56, "RPBE": -6.77, "ωB97M-V": -8.64}, "agreement": "The slab's 4 methods with dispersion agree on the sign, and span 1.08 eV, or 13% of r²SCAN+rVV10's value. RPBE, without dispersion, has the same sign as r²SCAN+rVV10.", "zero_point_term_to_add_eV": {"r²SCAN+rVV10": 0.0}}, {"quantity": "reaction energy to the lowest product found, with no further reaction", "definition": "The energy of the same bond's splitting, to the lowest product of a separate search over sites and conformers, which a learned potential proposed and DFT relaxed. No path to that product was calculated. This case's series take this value. In it Cl61 is bonded to F62 and F64; F63 is bonded to P55. The path's own product is lower, but has reacted further.", "eV": {"r²SCAN+rVV10": -5.57, "HSE06-D3(BJ)": -5.5, "rev-vdW-DF2": -5.19, "RPBE": -4.35, "ωB97M-V": -5.8}, "agreement": "The slab's 4 methods with dispersion agree on the sign, and span 0.61 eV, or 11% of r²SCAN+rVV10's value. RPBE, without dispersion, has the same sign as r²SCAN+rVV10."}], "notes": ["DFT's first path had no barrier, and ended on the surface, before anything left, at -8.12 eV from the reactants apart in r²SCAN+rVV10. It then tried the proposed paths whose products the potential put lower. That gave a path whose saddles and end reach -5.07 eV, and whose end, which may be no minimum or may have reacted further, lies at -5.07 eV. It was less sound or not clearly better, so this record gives the first. The first's end lies at -8.12 eV."], "states": {"about": "All of these are r²SCAN+rVV10's, unless a key names another method. An atom's number is its place in the cell, and a bonded neighbour is any atom within about 1.3 times the sum of the covalent radii, which at a saddle can be a mere contact. Energies count from the surface before the step, with any arriving gas far away. A slab's gap and edges are those of the whole thin slab at its k-points, surface states and underside included, so they aren't the material's own. Those points omit Γ, so they can overstate even the slab's gap, and serve only to compare states. Where a molecule has no bound empty level, its LUMO is a state of its box. The dipole is the whole cell's, and is positive where its positive end is on top.", "in_order": [{"state": "the surface before the step", "is": "a minimum", "bonded_neighbours_Å": {"Ga49": "P59 2.31, P55 2.31, P43 2.32", "P56": "Ga52 2.31, Ga50 2.31, Ga39 2.37"}, "bader_charges_e": {"Ga49": 0.84, "P56": -0.8}, "gap_eV": {"r²SCAN+rVV10": 1.84, "HSE06-D3(BJ)": 2.26}, "band_edges_from_the_vacuum_eV": {"r²SCAN+rVV10": {"highest_filled": -5.87, "lowest_empty": -4.03}, "HSE06-D3(BJ)": {"highest_filled": -6.09, "lowest_empty": -3.83}}, "dipole_e_Å": 0.0}, {"state": "the arriving gas", "is": "a molecule of ClF₃", "lengths_Å": {"F63–Cl61": 1.61}, "bonded_neighbours_Å": {"Cl61": "F63 1.61, F62 1.71, F64 1.71", "F63": "Cl61 1.61"}, "bader_charges_e": {"Cl61": 1.31, "F63": -0.37}, "homo_lumo_gap_eV": {"r²SCAN+rVV10": 3.45, "HSE06-D3(BJ)": 5.12}}, {"state": "the path's start", "is": "no minimum, but the point from which DFT's free relaxation began, as the potential's search placed it", "energy_eV": -0.24, "lengths_Å": {"F63–Cl61": 1.63, "Ga49–F63": 3.65, "P56–Cl61": 3.91}}, {"state": "the path's end", "is": "a minimum", "energy_eV": -8.12, "lengths_Å": {"F63–Cl61": 4.24, "Ga49–F63": 1.78, "P56–Cl61": 4.72}, "bonded_neighbours_Å": {"Ga49": "F63 1.78, P59 2.33, P43 2.37, P55 2.42", "P56": "F64 1.79, Ga52 2.32, Ga39 2.42", "Cl61": "P55 2.07", "F63": "Ga49 1.78"}, "bader_charges_e": {"Ga49": 1.24, "P56": 0.2, "Cl61": -0.57, "F63": -0.75, "sum over the atoms from the gas": -2.87}, "gap_eV": {"r²SCAN+rVV10": 1.85, "HSE06-D3(BJ)": 2.29}, "dipole_e_Å": -0.43, "other_bonds_since_the_reactants": "Ga50–F64, Ga51–F62, P55–Cl61 and P56–F64 formed, and Ga50–P56, Cl61–F62 and Cl61–F64 parted"}]}, "structures": {"about": "Positions in Å of the reacting groups and the atoms that hold them, with the vacuum along +z. The minima and saddles are r²SCAN+rVV10's. The slab is periodic in its plane, so two bonded atoms may be printed a cell apart.", "the path's start": "Ga39 5.77 -2.74 12.04; P43 3.84 -1.38 11.98; Ga49 3.85 0.37 13.51; Ga50 3.84 -5.06 13.50; Ga51 7.68 0.38 13.50; Ga52 7.69 -5.06 13.49; P55 5.76 1.52 14.10; P56 5.76 -3.93 14.10; P59 1.92 1.51 14.10; Cl61 5.04 -2.16 17.51; F62 5.80 -0.69 17.05; F63 3.89 -1.84 16.41; F64 4.18 -14.47 17.89", "the path's end": "Ga39 5.80 -2.73 12.07; P43 3.87 -1.35 11.99; Ga49 3.67 0.06 13.88; Ga50 3.27 -5.40 13.40; Ga51 7.86 0.02 13.85; Ga52 7.88 -4.97 13.51; P55 5.77 1.24 13.84; P56 6.09 -3.70 14.26; P59 1.92 1.58 14.10; Cl61 5.79 2.60 15.40; F62 7.71 -1.27 15.08; F63 3.70 -1.09 15.23; F64 4.98 -5.10 14.34"}, "notes_on_the_results": {"doubts": ["By the path's end, Cl61–F62 and Cl61–F64 parted too. The search didn't ask for that, and the energies include it."]}, "run_times": ["search for the step's paths with the learned potential PET-MAD and D3(BJ) (64 atoms): 901 s on 16 vCPUs (AMD EPYC).", "starts for a second search with the learned potential PET-MAD and D3(BJ) (64 atoms): 182 s on 8 vCPUs (AMD EPYC).", "searches for saddles and their ends with a learned potential, and not DFT (64 atoms): 53 s on one shared H100.", "r²SCAN+rVV10 relaxation, with the learned potential PET-MAD choosing the steps, 13 runs (60 to 64 atoms): 58 to 1,028 s each on 16 vCPUs (AMD EPYC, AMD EPYC 9755, Intel Xeon, Intel Xeon 6975P-C).", "r²SCAN+rVV10 single point, with a search for lower electronic states, 17 runs (60 to 64 atoms): 89 to 501 s each on 16 vCPUs (AMD EPYC, AMD EPYC 9755, Intel Xeon, Intel Xeon 6975P-C).", "r²SCAN+rVV10 relaxation of a molecule in the DFT code, with the learned potential PET-MAD choosing the steps (4 atoms): 16 s on 8 vCPUs (AMD EPYC).", "r²SCAN+rVV10 single point of a molecule in the DFT code, with a search for lower electronic states (4 atoms): 16 s on 8 vCPUs (AMD EPYC).", "r²SCAN+rVV10 search for saddles and their ends in the DFT code, with the learned potential PET-MAD choosing the steps, 2 runs (64 atoms): 740 to 816 s each on 16 vCPUs (AMD EPYC).", "rev-vdW-DF2 single point, with a search for lower electronic states, 4 runs (60 to 64 atoms): 70 to 171 s each on 16 vCPUs (Intel Xeon, Intel Xeon 6975P-C).", "RPBE single point, with a search for lower electronic states, 4 runs (60 to 64 atoms): 47 to 172 s each on 16 vCPUs (AMD EPYC, Intel Xeon, Intel Xeon 6975P-C).", "HSE06-D3(BJ) single point, with a search for lower electronic states, 3 runs (60 to 64 atoms): 17 to 20 s each on one H100.", "ωB97M-V single point, with a search for lower electronic states, 3 runs (60 to 64 atoms): 47 to 59 s each on one H100.", "rev-vdW-DF2 single point of a molecule in the DFT code, with a search for lower electronic states (4 atoms): 15 s on 8 vCPUs (AMD EPYC).", "RPBE single point of a molecule in the DFT code, with a search for lower electronic states (4 atoms): 6 s on 8 vCPUs (AMD EPYC).", "HSE06-D3(BJ) single point of a molecule in the DFT code, with a search for lower electronic states (4 atoms): 34 s on 8 vCPUs (Intel Xeon).", "ωB97M-V single point of a molecule in the DFT code, with a search for lower electronic states (4 atoms): 63 s on 8 vCPUs (Intel Xeon).", "HSE06-D3(BJ) single point, with a search for lower electronic states (64 atoms): 611 s on 16 vCPUs (AMD EPYC).", "ωB97M-V single point, with a search for lower electronic states (64 atoms): 1,759 s on 16 vCPUs (AMD EPYC).", "r²SCAN+rVV10 force constants by finite differences in the DFT code, 4 runs (60 to 64 atoms): 416 to 2,757 s each on 16 vCPUs (AMD EPYC, Intel Xeon).", "r²SCAN+rVV10 force constants by finite differences in the DFT code (4 atoms): 137 s on 8 vCPUs (Intel Xeon)."]}